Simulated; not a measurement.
{"material": "amorphous Ta₅₃Ti₃₆Ge₁₁ oxide", "family": "optical oxide films and glasses", "design": {"base": "Ta", "second": "Ti", "second_percent": 36, "third": "Ge", "third_percent": 11, "fourth": null, "fourth_percent": 0}, "nominal_atomic_percent": {"Ge": 3.37, "O": 69.37, "Ta": 16.23, "Ti": 11.03}, "method": "One cell of this glass, which learned potentials quenched from the melt and DFT then relaxed. One cell's values scatter about the glass's. Springs kept the hot anions from pairing. So fast a quench leaves more disorder than a real glass has, and the composition may really crystallise or unmix. VASP then calculated the cells in r²SCAN+rVV10 at one k-point, without spin. A cell counts as relaxed if no force is over 0.15 eV/Å. A learned potential proposes how the ions follow a strain or a field, and directions in which it slides are pinned. That can leave one cell's modulus a fifth too high. The moduli are Voigt's averages, an upper bound. Neighbours are counted within 1.32 times the cation's usual distance to its three nearest anions, and their means are over the cations. The mean bond length averages each kind of bond's median. The formation energy is from the elements' crystals and molecules, whose runs had their own cutoff and k-meshes, with no correction. The electrons' responses are plain r²SCAN's. The spectrum is of independent electrons on a finer mesh, with the empty bands raised by HSE06's shift. Tauc's line is fitted where α is 30,000 to 200,000 per cm, and no gap is given where it ends well below the cells' lowest transitions. The index is at 633 nm, from ε∞ in a finite field, with that spectrum's dispersion.", "check_against_measurements": {"summary": "Against measurements on dense films and bulk glasses of oxides and oxynitrides, this method's mean error, and its root-mean-square error in a change, were: density 1% low and 5% (45 cases); Young's modulus 18% low and 21% (29 cases); index 1% high and 3% (34 cases); dielectric constant κ 3% low and 37% (76 cases); Tauc gap 13% low and 23% (31 cases, and 1 with no value). Over amorphous materials of all sorts, they were 1% high and 2% for 50 bond lengths, and 1% high and 13% for 53 coordination numbers. No formation energy or thermal conductivity was compared.", "properties": {"density": {"bar": "met", "least_change_taken_as_resolved": "12%"}, "Young's modulus": {"bar": "missed, with an error in a change of 21% (23% among films), against a bar of 11% and 64% for predicting no change", "least_change_taken_as_resolved": "26%"}, "refractive index": {"bar": "missed, with an error in a change of 4.1% among films, against a bar of 3.5% and 19% for predicting no change", "least_change_taken_as_resolved": "7%"}, "dielectric constant κ": {"bar": "missed, with an error in a change of 37% (45% among films), against a bar of 15% and 90% for predicting no change", "least_change_taken_as_resolved": "57%"}, "Tauc gap": {"bar": "missed, with an error in a change of 23%, against a bar of 9% and 39% for predicting no change", "least_change_taken_as_resolved": "26%"}, "mean bond length": {"bar": "missed, with an error in a change of 2.7% among films, against a bar of 2% and 22% for predicting no change", "least_change_taken_as_resolved": "4%"}, "mean coordination number": {"bar": "missed, with an error in a change of 13% (15% among films), against a bar of 10% and 69% for predicting no change", "least_change_taken_as_resolved": "17%"}}}, "atoms_in_the_cell": {"Ge": 3, "O": 68, "Ta": 16, "Ti": 11}, "density_g_per_cm3": 6.146, "youngs_modulus_gpa": 94.909, "mean_coordination": 5.3, "mean_bond_length_angstrom": 1.916, "formation_energy_ev_per_atom": -2.995, "static_dielectric_constant": 19.505, "refractive_index": 2.162, "tauc_gap_ev": 4.399, "bulk_modulus_gpa": 73.348, "shear_modulus_gpa": 36.948, "electronic_dielectric_constant": 4.466, "hse06_gap_between_levels_at_gamma_ev": 4.463, "failures": [], "structure_from_the_learned_potential": {"cubic_cell_side_angstrom": 10.893, "positions_angstrom": {"Ge": [[8.326, 4.843, 6.727], [2.715, 9.127, 5.845], [4.209, 10.713, 10.488]], "O": [[7.657, 3.614, 2.28], [8.323, 8.184, 3.036], [1.362, 2.254, 1.971], [9.713, 7.882, 10.592], [5.834, 8.399, 2.874], [5.497, 5.814, 0.03], [5.129, 4.085, 3.843], [3.795, 10.485, 6.004], [5.586, 6.668, 8.43], [3.731, 6.073, 5.027], [10.112, 1.486, 3.0], [7.386, 7.234, 0.613], [0.515, 9.526, 9.391], [7.646, 8.324, 9.146], [0.027, 9.008, 3.915], [2.955, 9.831, 9.657], [8.046, 5.272, 5.004], [1.514, 3.521, 7.592], [0.076, 1.122, 8.019], [2.053, 1.214, 4.378], [4.091, 6.273, 1.983], [9.876, 8.415, 7.6], [3.361, 7.957, 6.98], [4.662, 9.843, 1.059], [10.165, 3.425, 9.305], [2.772, 1.325, 8.559], [1.189, 9.804, 6.38], [6.748, 6.017, 3.112], [7.641, 0.035, 3.394], [6.863, 9.273, 5.226], [7.7, 4.771, 9.955], [2.698, 8.664, 4.14], [8.637, 3.048, 7.143], [6.031, 6.851, 5.792], [5.802, 0.11, 9.787], [3.929, 2.41, 6.167], [5.132, 2.709, 8.61], [0.602, 7.272, 6.092], [9.238, 10.492, 5.806], [3.541, 3.839, 1.627], [10.774, 2.507, 5.547], [1.589, 10.294, 2.186], [4.91, 0.4, 3.619], [1.712, 8.156, 0.833], [9.785, 4.772, 0.777], [1.63, 5.226, 0.708], [8.827, 10.706, 9.64], [6.661, 0.981, 6.653], [8.347, 6.161, 7.934], [7.592, 2.38, 4.392], [3.749, 4.904, 7.478], [7.453, 9.826, 0.93], [8.959, 7.637, 5.445], [10.201, 4.898, 6.852], [1.072, 1.091, 10.723], [7.583, 2.183, 9.433], [2.256, 3.826, 4.146], [3.206, 6.869, 9.976], [6.558, 4.217, 6.868], [3.773, 1.33, 0.366], [10.508, 7.298, 2.08], [10.005, 10.092, 1.373], [10.782, 4.265, 3.261], [6.584, 1.152, 1.485], [0.819, 6.867, 8.927], [8.847, 1.86, 0.685], [3.138, 3.813, 9.978], [1.756, 6.394, 3.066]], "Ta": [[3.365, 3.022, 7.878], [1.394, 8.334, 2.771], [0.219, 5.497, 1.88], [5.905, 10.266, 2.412], [10.66, 2.903, 7.481], [8.932, 8.539, 1.329], [6.745, 2.51, 7.72], [7.368, 7.451, 4.567], [3.488, 5.074, 3.522], [10.447, 8.958, 5.737], [7.086, 6.558, 9.522], [3.601, 5.4, 0.123], [0.748, 2.629, 3.914], [8.205, 1.8, 2.619], [7.457, 0.616, 10.611], [4.504, 6.465, 6.837]], "Ti": [[1.315, 0.296, 9.099], [7.562, 10.891, 5.314], [1.796, 8.152, 9.957], [5.936, 6.833, 1.749], [2.624, 2.641, 0.608], [8.921, 3.601, 10.549], [6.944, 4.117, 3.903], [3.719, 1.037, 4.966], [10.651, 6.629, 7.52], [0.422, 0.523, 1.545], [9.375, 9.016, 9.228]]}}, "structure_relaxed_by_dft": {"cubic_cell_side_angstrom": 10.85, "positions_angstrom": {"Ge": [[8.274, 4.837, 6.701], [2.679, 9.113, 5.838], [4.22, 10.645, 10.429]], "O": [[7.6, 3.594, 2.261], [8.289, 8.094, 3.011], [1.353, 2.235, 1.97], [9.705, 7.797, 10.552], [5.81, 8.355, 2.91], [5.487, 5.792, 0.012], [5.085, 4.067, 3.834], [3.787, 10.461, 5.984], [5.562, 6.708, 8.404], [3.677, 6.046, 5.041], [10.072, 1.458, 2.996], [7.364, 7.196, 0.61], [0.532, 9.463, 9.351], [7.633, 8.319, 9.139], [0.028, 9.06, 3.879], [2.959, 9.762, 9.608], [8.004, 5.268, 4.972], [1.507, 3.52, 7.556], [0.054, 1.112, 7.996], [2.04, 1.185, 4.367], [4.064, 6.252, 1.949], [9.852, 8.39, 7.547], [3.308, 7.948, 6.995], [4.679, 9.76, 1.039], [10.143, 3.43, 9.294], [2.774, 1.286, 8.51], [1.162, 9.815, 6.381], [6.697, 5.986, 3.086], [7.619, 0.02, 3.392], [6.836, 9.228, 5.225], [7.654, 4.731, 9.887], [2.69, 8.635, 4.136], [8.584, 3.047, 7.135], [5.982, 6.812, 5.762], [5.807, 0.096, 9.721], [3.941, 2.417, 6.163], [5.109, 2.735, 8.645], [0.632, 7.288, 6.002], [9.174, 10.501, 5.819], [3.532, 3.815, 1.625], [10.702, 2.476, 5.537], [1.637, 10.258, 2.15], [4.913, 0.416, 3.611], [1.737, 8.094, 0.822], [9.709, 4.785, 0.793], [1.619, 5.189, 0.696], [8.841, 10.657, 9.588], [6.582, 0.983, 6.643], [8.306, 6.165, 7.897], [7.546, 2.371, 4.39], [3.736, 4.897, 7.51], [7.441, 9.786, 0.94], [8.949, 7.621, 5.416], [10.154, 4.885, 6.793], [1.063, 1.082, 10.668], [7.573, 2.175, 9.404], [2.236, 3.796, 4.143], [3.203, 6.809, 9.891], [6.502, 4.228, 6.848], [3.768, 1.293, 0.372], [10.496, 7.299, 2.101], [9.99, 10.042, 1.333], [10.722, 4.233, 3.249], [6.566, 1.143, 1.467], [0.84, 6.839, 8.834], [8.844, 1.837, 0.685], [3.093, 3.761, 9.946], [1.758, 6.351, 3.062]], "Ta": [[3.35, 3.014, 7.874], [1.391, 8.334, 2.749], [0.22, 5.48, 1.881], [5.898, 10.22, 2.411], [10.605, 2.898, 7.455], [8.909, 8.48, 1.314], [6.695, 2.517, 7.707], [7.334, 7.401, 4.554], [3.428, 5.079, 3.514], [10.381, 8.987, 5.695], [7.065, 6.539, 9.481], [3.59, 5.363, 0.115], [0.729, 2.598, 3.907], [8.167, 1.784, 2.614], [7.459, 0.602, 10.557], [4.462, 6.46, 6.835]], "Ti": [[1.305, 0.282, 9.04], [7.491, 0.008, 5.321], [1.812, 8.104, 9.894], [5.899, 6.819, 1.738], [2.622, 2.606, 0.619], [8.885, 3.589, 10.519], [6.887, 4.095, 3.887], [3.713, 1.055, 4.949], [10.645, 6.612, 7.415], [0.431, 0.51, 1.516], [9.373, 8.962, 9.187]]}}, "run_times": ["melt and quench on the learned potential PET-MAD-S 1.6 (with VASP's single points, to correct its pressure), 6 runs (98 to 101 atoms): 6,969 to 10,234 s each on 4 vCPUs (AMD EPYC).", "r²SCAN+rVV10 relaxation in VASP, 6 runs (98 to 101 atoms): 642 to 6,403 s each on 16 vCPUs (AMD EPYC, Intel Xeon).", "r²SCAN response to a field in VASP, 4 runs (98 to 101 atoms): 1,176 to 2,462 s each on 16 vCPUs (AMD EPYC, Intel Xeon).", "r²SCAN response to a field in VASP (again, by damped steps, as the Born charges had missed their sum rule) (98 atoms): 3,397 s on 16 vCPUs (AMD EPYC).", "r²SCAN+rVV10 force constants in VASP, 4 runs (98 to 101 atoms): 1,155 to 1,377 s each on 16 vCPUs (AMD EPYC, Intel Xeon).", "r²SCAN+rVV10 elastic constants in VASP, 6 runs (98 to 101 atoms): 2,179 to 3,060 s each on 16 vCPUs (AMD EPYC, Intel Xeon).", "HSE06 levels in VASP, 4 runs (98 to 101 atoms): 198 to 370 s each on 16 vCPUs (AMD EPYC, Intel Xeon).", "r²SCAN optical spectrum in VASP, 4 runs (98 to 101 atoms): 624 to 917 s each on 16 vCPUs (AMD EPYC, Intel Xeon)."]}